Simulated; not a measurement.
{"formula": "Ca3Pd3Ga8", "space_group": "Immm", "property": "electric field gradients and quadrupole couplings", "method": {"name": "r²SCAN", "program": "our DFT code", "known_error": "In our tests on 74 crystals, 83 quadrupole couplings of various elements lay typically 10% from the measured ones, and within 25% four times in five, though small ones can be far off."}, "notes": ["The gradients are for atoms at rest. Vzz is the tensor's principal value of largest size. A coupling is the size of eQVzz/h, for the isotope's tabulated quadrupole moment Q (Stone, IAEA, INDC(NDS)-0833, 2021). A site's number counts its element's sites in the structure's order."], "caution": "Some of these results are doubtful; see the notes after them.", "values": {"sites": {"Ca1": {"Vzz_1e21_V_per_m2": -1.41, "asymmetry": 0.96, "isotope": "43Ca", "quadrupole_coupling_size_MHz": 1.39, "highest_NQR_line_MHz": 0.269}, "Ca2": {"Vzz_1e21_V_per_m2": 0.94, "asymmetry": 0.25, "isotope": "43Ca", "quadrupole_coupling_size_MHz": 0.927, "highest_NQR_line_MHz": 0.197}, "Pd1": {"Vzz_1e21_V_per_m2": -5.86, "asymmetry": 0.03, "isotope": "105Pd", "quadrupole_coupling_size_MHz": 93.5, "highest_NQR_line_MHz": 28.1}, "Pd2": {"Vzz_1e21_V_per_m2": 3.93, "asymmetry": 0.41, "isotope": "105Pd", "quadrupole_coupling_size_MHz": 62.7, "highest_NQR_line_MHz": 18.2}, "Ga1": {"Vzz_1e21_V_per_m2": 2.46, "asymmetry": 0.77, "Vzz_axis": "along c", "isotope": "69Ga", "quadrupole_coupling_size_MHz": 10.2, "highest_NQR_line_MHz": 5.55}, "Ga2": {"Vzz_1e21_V_per_m2": -5.2, "asymmetry": 0.8, "Vzz_axis": "towards a neighbouring Pd", "isotope": "69Ga", "quadrupole_coupling_size_MHz": 21.5, "highest_NQR_line_MHz": 11.8}}}, "structure": {"cell": {"a": 4.245, "b": 9.799, "c": 12.519}, "sites": [["Ca", "2a", 0, 0, 0], ["Ca", "4i", 0, 0, 0.3225], ["Pd", "2d", 0.5, 0, 0.5], ["Pd", "4h", 0, 0.2299, 0.5], ["Ga", "8l", 0, 0.2815, 0.1232], ["Ga", "8l", 0, 0.364, 0.3248]], "relaxed_in": "r²SCAN", "starting_structure": "a calculated one from the Alexandria database"}, "ground_state": {"method": "r²SCAN", "program": "our DFT code", "energy_above_hull_meV_per_atom": 16, "magnetic_order": "none"}, "notes_on_the_results": {"notes": ["By Löwdin's projections, Ga1's p orbital along the axis of Vzz holds 0.71 electrons, and the two across it 0.80 each on average; Ga2's p orbital along the axis of Vzz holds 0.81 electrons, and the two across it 0.71 each on average. These counts move charge from anions to cations, so they compare only between sites with like neighbours, and to about 0.03 electron. In our tests an imbalance of under 0.2 electron followed the gradient poorly.", "The gradient at Pd1 and Pd2 is what is left of large parts that cancel. In our repeats of gradients over 0.3 × 10²¹ V/m² that passed our other checks, our DFT code's and VASP's sizes differed by over a quarter at 3 of 36 sites of Pd and 12 of 55 of Pt.", "At Ca1, Ca2, Pd1 and Pd2, a coarser mesh of k-points may change the gradient by up to a quarter, or by 0.04 × 10²¹ V/m² where it is small.", "Where the asymmetry is near 1, Vzz's sign and axis say little."]}, "run_times": {"this_property": ["Our DFT code, r²SCAN single point with electric field gradients, 2 runs (14 atoms): 12 s (375 k-points) and 19 s (675 k-points) on 16 vCPUs (AMD EPYC).", "Our DFT code, r²SCAN single point (14 atoms, 375 k-points): 9 s on 16 vCPUs (AMD EPYC).", "Together these used 11 vCPU-minutes."]}}